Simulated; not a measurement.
{"series": "Loss of a proton from Ce(III) with 1 × L-tartrate, at a net charge of q", "what_changes": "the net charge q, by protons", "about": "These values are gathered from the members' own records, and the series may have further members that aren't given here. A pair of members is compared in the methods that have both. The methods disagree on it if two put it in opposite orders, each by more than any stated margin, and it's otherwise too close to tell if one is within that margin. Signs are counted likewise. A percentage is null where the mean size is within the margin. Agreement between methods doesn't show that they're right.", "quantities": [{"quantity": "pKa, with 12 outer waters", "methods_and_checks": ["Single points in def2-TZVPD and SMD water, with any CCSD(T) in a local approximation (DLPNO) and near its basis limit, on B3LYP-D4's structures and vibrations of the lowest forms that a learned potential proposed, at 25 °C. Any CCSD(T) has ωB97M-V's outer waters. All methods share their arrangements, which scatter by about 6 kJ/mol a solute, so small differences between members may be chance. Against 183 pKa values of complexes and oxoacids that were measured, or follow from measured constants, ωB97M-V's values with 12 outer waters were 1.6 powers of ten off on average (26% of their mean size), with a mean error of −0.3. The other methods' average misses were: PBE0-D3(BJ) 2.2, r²SCAN-D4 2.6, CCSD(T) 2.1 (on 81). Between like-charged cases that differ only in the ion or the ligand, the 1548 changes were off by 55% of their measured mean size, and 90% of the 1221 of a power of ten or more had the right sign. Within one oxidation state, the 563 changes were off by 80% of their measured mean size, and 85% of the 362 of a power of ten or more had the right sign. The check of ωB97M-V, whose marks were 2 powers of ten, 50% and 85%, was missed. "], "members": [{"member": "q = +2", "note": "[Ce(C₄H₅O₆)(H₂O)₆]²⁺ ⇌ [Ce(C₄H₄O₆)(H₂O)₆]⁺ + H⁺.", "ωB97M-V": 5.2, "PBE0-D3(BJ)": 4.5, "r²SCAN-D4": 2.9}, {"member": "q = +1", "note": "[Ce(C₄H₄O₆)(H₂O)₆]⁺ + H₂O ⇌ [Ce(C₄H₄O₆)(OH)(H₂O)₆] + H⁺.", "ωB97M-V": 6.1, "PBE0-D3(BJ)": 5.5, "r²SCAN-D4": 4.1}], "agreement": {"margin": 0.5, "all methods": {"on_each_member's_sign": {"agree": 2, "disagree": 0}, "on_each_pair's_order": {"agree": 1, "disagree": 0}}, "PBE0-D3(BJ) against ωB97M-V": {"on_each_member's_sign": {"agree": 2, "disagree": 0}, "on_each_pair's_order": {"agree": 1, "disagree": 0}, "mean_difference": -0.65, "mean_absolute_difference_as_percent_of_the_mean_size": 11.5, "mean_absolute_difference_in_changes_between_members_as_percent_of_their_mean_size": 11.1}, "r²SCAN-D4 against ωB97M-V": {"on_each_member's_sign": {"agree": 2, "disagree": 0}, "on_each_pair's_order": {"agree": 1, "disagree": 0}, "mean_difference": -2.15, "mean_absolute_difference_as_percent_of_the_mean_size": 38.1, "mean_absolute_difference_in_changes_between_members_as_percent_of_their_mean_size": 33.3}}}, {"quantity": "pKa, with no outer waters", "methods_and_checks": ["Single points in def2-TZVPD and SMD water, with any CCSD(T) in a local approximation (DLPNO) and near its basis limit, on B3LYP-D4's structures and vibrations of the lowest forms that a learned potential proposed, at 25 °C. Each species' form was chosen by ωB97M-V, allowing for outer waters, and so needn't be its lowest without them, or in another method. Against 184 pKa values of complexes and oxoacids that were measured, or follow from measured constants, ωB97M-V's values with no outer waters were 3.7 powers of ten off on average (61% of their mean size), with a mean error of −1.6. The other methods' average misses were: PBE0-D3(BJ) 3.7, r²SCAN-D4 3.6, LC-ωPBE-D3(BJ) 3.8, CCSD(T) 4.3 (on 98). Between like-charged cases that differ only in the ion or the ligand, the 1583 changes were off by 91% of their measured mean size, and 87% of the 1256 of a power of ten or more had the right sign. Within one oxidation state, the 564 changes were off by 118% of their measured mean size, and 85% of the 363 of a power of ten or more had the right sign. The check of ωB97M-V, whose marks were 2 powers of ten, 50% and 85%, was missed. "], "members": [{"member": "q = +2", "note": "[Ce(C₄H₅O₆)(H₂O)₆]²⁺ ⇌ [Ce(C₄H₄O₆)(H₂O)₆]⁺ + H⁺.", "ωB97M-V": -1.8, "PBE0-D3(BJ)": 1.2, "r²SCAN-D4": -1.6, "LC-ωPBE-D3(BJ)": 2.0}, {"member": "q = +1", "note": "[Ce(C₄H₄O₆)(H₂O)₆]⁺ ⇌ [Ce(C₄H₄O₆)(OH)(H₂O)₅] + H⁺.", "ωB97M-V": 10.2, "PBE0-D3(BJ)": 10.7, "r²SCAN-D4": 10.1, "LC-ωPBE-D3(BJ)": 12.0}], "agreement": {"margin": 0.5, "all methods": {"on_each_member's_sign": {"agree": 1, "disagree": 1}, "on_each_pair's_order": {"agree": 1, "disagree": 0}}, "PBE0-D3(BJ) against ωB97M-V": {"on_each_member's_sign": {"agree": 1, "disagree": 1}, "on_each_pair's_order": {"agree": 1, "disagree": 0}, "mean_difference": 1.75, "mean_absolute_difference_as_percent_of_the_mean_size": 29.2, "mean_absolute_difference_in_changes_between_members_as_percent_of_their_mean_size": 20.8}, "r²SCAN-D4 against ωB97M-V": {"on_each_member's_sign": {"agree": 2, "disagree": 0}, "on_each_pair's_order": {"agree": 1, "disagree": 0}, "mean_difference": 0.05, "mean_absolute_difference_as_percent_of_the_mean_size": 2.5, "mean_absolute_difference_in_changes_between_members_as_percent_of_their_mean_size": 2.5}, "LC-ωPBE-D3(BJ) against ωB97M-V": {"on_each_member's_sign": {"agree": 1, "disagree": 1}, "on_each_pair's_order": {"agree": 1, "disagree": 0}, "mean_difference": 2.8, "mean_absolute_difference_as_percent_of_the_mean_size": 46.7, "mean_absolute_difference_in_changes_between_members_as_percent_of_their_mean_size": 16.7}}}]}